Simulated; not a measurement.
{"fragment": "Co(CO)3(NO)", "formula": "CoC3NO4", "covered_by": "CH3*, 6 in the cell, or 5.4 a nm²", "face": "CoSi₂(111)", "about": "Part of a network of reactions for the thermal atomic layer deposition of CoSi2 on itself. The slab was cut from the crystal at rev-vdW-DF2's lattice (a = 5.349 Å), and is 10.7 Å thick, with its lowest 50% of atoms held and Si outermost. In rev-vdW-DF2 it had the lowest surface energy of 18 endings of 9 low-index faces that aren't polar, each in its smallest cell, at chemical potentials midway between those of the film's equilibria with its two neighbouring solids. In rev-vdW-DF2's tests of this slab with Cl, CO and an adatom, a finer k-mesh than the energies' moved an energy of adsorption by up to 0.02 eV (1.6%), a wider cell (where the site was the same) by 0.01 eV (1.2%), and more held layers by 0.09 eV (7.5%), where the percentages are of those energies' mean size.", "method": "Plane-wave PAW DFT in our DFT code. rev-vdW-DF2 made the structures and vibrations, from starts that learned potentials proposed, and r²SCAN+rVV10, optB88-vdW and RPBE are single points on those structures. optB88-vdW is close kin to rev-vdW-DF2, so their agreement shows little. RPBE has no dispersion, so it binds large fragments too weakly, to the slab and to each other. A star marks what is adsorbed. Energies are electronic, with no zero-point energy unless they say so. PET-MAD ran with D3 dispersion. The slab is Co36Si72, with its lowest 54 atoms held, in a cell of 1.12 nm² by 30 Å, with a dipole correction. Its k-mesh is 2×2 shifted for structures and 3×3 shifted for energies, which are extrapolated from a Gaussian smearing of 0.2 eV. Each energy had a search for lower electronic states. rev-vdW-DF2's also tested for a magnet, and the other methods have spin only where it found one. In a bond or a structure the slab's atoms are marked (s) and the layer's (l), and z is from the slab's highest atom under the layer alone. Atoms count as bonded within 1.22 times the sum of their covalent radii plus 0.1 Å, and hollows of different stacking aren't told apart. Wavenumbers are with the slab held still, so by the reduced mass the stretch of a bond to one of its atoms is too low, by up to about half where that atom is much the lighter. The layer is held still too, so the stretch of a heavy atom's bond to one of its light atoms can be several times too low. The layer's copies are spectators, and whatever the equation names is added to them. Every structure has that same count, which stay whole on the slab but are arranged anew, and its energy is taken against the layer alone, as its own search arranged it, which needn't be the lowest way. What is added can squeeze the spectators into the rest of a small cell, which can cost more than on a wide face at this coverage. Only a metal atom that is added, bare or in a complex, may bond to spectators, and not if one of its ligands is their like. Any other bond to one counts as another species, and so as another step. Whether such a layer would form, or last at a process's temperature, isn't tested here.", "the_layer_alone_in_rev-vdW-DF2": {"copies_by_their_bonds": {"C to 1 Si": 6}, "it_rebuilds_the_face": "It moves atoms of the slab by up to about 0.9 Å."}, "known_errors": ["Against 9 binding energies of H, O and small molecules on Ru, Rh and Ir, derived from measurements, the mean absolute error was 0.33 eV (29% of the mean size) in rev-vdW-DF2, 0.49 (43%) in r²SCAN+rVV10, 0.33 (29%) in optB88-vdW and 0.29 (25%) in RPBE. In rev-vdW-DF2, all of them were too strong. RPBE's error is mostly that of NH₃ and two alkanes, which it binds too weakly or not at all. In rev-vdW-DF2, 7 differences between them of over 0.2 eV (0.61 on average) were 25% off, and 100% had the right sign. So rev-vdW-DF2 missed our pass mark (0.2 eV and 25%, with differences under 50% off and 85% right in sign). Trends between faces are barely tested. No measured case had a halogen, a precursor or a large ligand, or was on Mo or a compound.", "In all 26 whole reactions that were checked against tabulated enthalpies (of metal halides, carbonyls and RuO₄), all four methods put the way from the gaseous precursor to the film too far uphill, by a mean 1.6 to 1.9 eV a molecule (47% to 57% of the mean size). Their spread doesn't show this error, and how it's shared among the steps is unknown.", "That check is of clean faces. Among spectators only two values were checked, water's binding among O on Ru and CO's barrier to burning among O on Rh (with 0.44 of a layer, against the measured 0.5), and the mean absolute error was 0.18 eV (20% of the mean size) in rev-vdW-DF2, 0.33 (37%) in r²SCAN+rVV10, 0.18 (21%) in optB88-vdW and 0.27 (30%) in RPBE. These are too few for a pass.", "A lower arrangement may exist. A fragment that is no step's reactant has seldom had such a start.", "Of 161 random states and tops on covered faces, a search twice as long from another seed found one lower by over 0.1 eV for 29 (18%), by 1.12 eV at most, and only a higher one for 25. It found one for 1 of the 2 that had none.", "In 14 random cases with no spin in the narrower cells, VASP's r²SCAN+rVV10 gave the saddles' heights over their two ends within 0.008 eV of this program's on average (1.0% of their mean size), and 0.04 eV at worst."], "search": "The learned potential PET-MAD relaxed 112 starts, and then 64 changes to the lowest. The starts brought the free molecule down onto the layer or into a hole in it, or took its poses from the clean face, so a lower form may lie behind a barrier. Another learned potential relaxed the lowest again. DFT relaxed 6 of the proposed structures. The given state is from one that was taken from the path of a step.", "reaction": "Co(CO)3(NO)(g) → Co(CO)3(NO)*", "its_energy_eV": {"covered": {"rev-vdW-DF2": -1.01, "r²SCAN+rVV10": -1.14, "RPBE": 0.68, "signs": "differ, but only by RPBE's"}, "clean": {"rev-vdW-DF2": -0.39, "r²SCAN+rVV10": -0.46, "optB88-vdW": -0.52, "RPBE": 0.21}}, "rise_from_the_clean_face_eV": {"rev-vdW-DF2": -0.61, "r²SCAN+rVV10": -0.68, "RPBE": 0.47, "signs": "differ, but only by RPBE's"}, "in_rev-vdW-DF2": {"bonded": "Co to 1 Co and 2 Si; C to 1 Si (×2); N to 1 Si", "bonded_on_the_clean_face": "no bond to the slab", "bonds_to_the_slab_Å": {"Co1–Co(s)": [2.71], "Co1–Si(s)": [2.74, 2.84], "C2–Si(s)": [1.97], "C6–Si(s)": [1.98], "N8–Si(s)": [1.8]}, "own_bonds_Å": {"Co1–C2": 1.92, "C2–O3": 1.19, "Co1–C4": 1.75, "C4–O5": 1.15, "Co1–C6": 1.89, "C6–O7": 1.19, "Co1–N8": 1.9, "N8–O9": 1.24}, "bader_charge_e": -1.9, "bader_charges_e": {"Co1": 0.61, "C2": 0.34, "O3": -1.07, "C4": 1.05, "O5": -1.08, "C6": 0.35, "O7": -1.07, "N8": -0.57, "O9": -0.44}, "work_function_eV": {"the_layer_alone": 4.23, "with_it": 5.1}, "to_the_nearest_spectators_Å": ["O9–H(l) 2.30", "O3–H(l) 2.35", "O7–H(l) 2.49"], "structure_Å": "Co1 0.00 0.00 1.68; C2 -1.73 -0.82 1.83; O3 -2.44 -1.11 2.75; C4 0.09 -0.04 3.43; O5 0.15 -0.05 4.57; C6 -0.19 1.88 1.85; O7 -0.27 2.68 2.72; N8 1.59 -1.04 1.61; O9 2.25 -1.51 2.55; Co(s) 0.01 -0.07 -1.03; Si(s) -0.01 2.07 -0.11; Si(s) -1.88 -1.15 -0.11; Si(s) 1.88 -1.18 -0.17; H(l) 3.30 -3.53 2.27; H(l) -4.74 -1.30 2.32; H(l) 1.21 4.64 2.32"}, "notes": ["Co(CO)3(NO)* is bound differently on the clean face (no bond to the slab), so the two faces' values are of unlike states."], "notes_on_the_results": {"doubts": ["Co(CO)3(NO)*, with the layer, moves an atom of the slab by about 0.95 Å, so it doesn't simply lie on the face as that was cut."]}, "run_times": ["a search for a fragment's layers with the learned potential PET-MAD (168 atoms): 4,833 s on 16 vCPUs (AMD EPYC).", "anneals by molecular dynamics, and relaxations with a learned potential, and not DFT (132 atoms): 98 s on one shared H100.", "relaxations with a learned potential, and not DFT, 2 runs (132 to 141 atoms): 2 s each on one shared H100.", "rev-vdW-DF2 relaxation of a slab in our DFT code, 11 runs (132 to 141 atoms): 60 to 742 s each on 16 vCPUs (AMD EPYC, Intel Xeon).", "rev-vdW-DF2 single point on a slab in our DFT code, with a search for lower electronic states, 4 runs (132 to 141 atoms): 64 to 1,141 s each on 16 vCPUs (AMD EPYC, Intel Xeon).", "a search for a fragment's poses with the learned potential PET-MAD (117 atoms): 1,436 s on 16 vCPUs (AMD EPYC).", "a search for a fragment's poses among spectators with the learned potential PET-MAD (141 atoms): 1,527 s on 16 vCPUs (AMD EPYC).", "r²SCAN+rVV10 single point on a slab in our DFT code, with a search for lower electronic states, 2 runs (132 to 141 atoms): 186 to 409 s each on 16 vCPUs (AMD EPYC, Intel Xeon).", "optB88-vdW single point on a slab in our DFT code, with a search for lower electronic states, 2 runs (132 to 141 atoms): 76 to 184 s each on 16 vCPUs (Intel Xeon).", "RPBE single point on a slab in our DFT code, with a search for lower electronic states, 2 runs (132 to 141 atoms): 59 to 96 s each on 16 vCPUs (AMD EPYC, Intel Xeon).", "rev-vdW-DF2 force constants of an adsorbate by finite differences in our DFT code, 2 runs (141 atoms): 492 to 848 s each on 16 vCPUs (AMD EPYC)."]}